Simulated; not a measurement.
{"formula": "KCeS2", "space_group": "R-3m", "property": "a calculation that gave no result", "of": {"calculation": "the phonons' Boltzmann equation", "settings": {"functional": "r2SCAN", "temperature": 300, "grain": 100}}, "method": {"name": "the phonons' Boltzmann equation, for the crystal as relaxed in r²SCAN+rVV10", "program": "dft"}, "notes": ["The remaining notes are on the crystal's structure and ground state.", "r²SCAN leaves the 4f electron of trivalent Ce at the Fermi level, which can make an insulator a metal. A partly filled 4f shell has several states in r²SCAN, and a calculation can end in one that is up to 0.1 eV per atom above the lowest.", "r²SCAN+rVV10 can choose the wrong magnetic order, or give one to a crystal that really has none."], "caution": "The crystal's structure or ground state is in some doubt; see the notes after the results.", "structure": {"cell": {"a": 4.219, "c": 21.747}, "sites": [["K", "3a", 0, 0, 0], ["Ce", "3b", 0, 0, 0.5], ["S", "6c", 0, 0, 0.2368]], "relaxed_in": "r²SCAN+rVV10", "starting_structure": "a calculated one from the Materials Project"}, "ground_state": {"method": "r²SCAN+rVV10", "program": "dft", "energy_above_hull_meV_per_atom": 0, "magnetic_order": "ferromagnetic", "kind_of_order_is_decided_in_this_method": false}, "notes_on_the_results": {"notes": ["The conductivity isn't settled, since in 1 of the first 2 pairs of displaced supercells the electrons settled with other magnetic moments than the crystal's at rest.", "The remaining notes are on the crystal's structure and ground state.", "The magnetic order is undecided, since the lowest states are too close to rank with confidence.", "The gap depends on the order: in r²SCAN+rVV10 and on the same k-points, another state, with opposed spins and no net moment, has a gap that is 0.07 eV wider.", "Beside the open 4f shell of trivalent Ce, the gap in r²SCAN+rVV10 usually opens at the 4f levels, and one of this size was typically a third of HSE06's in our tests."]}, "run_times": {"this_calculation": ["Drawing of randomly displaced supercells: 1 s on 4 vCPUs (Intel Xeon).", "r²SCAN+rVV10 single point, 4 runs (32 atoms, 2×2×2 k-mesh, spin-polarised): 18 to 27 min each on 16 vCPUs (AMD EPYC), summing to 86 min.", "Together these used 23 vCPU-hours."]}}